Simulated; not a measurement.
{"formula": "CuAuSe4", "space_group": "P2_1/m", "property": "orbital make-up of the electronic states", "method": {"name": "r²SCAN, with Löwdin's projections of the states", "program": "our DFT code", "known_error": "In our tests on 61 crystals, our DFT code and VASP agreed within 0.05 eV on a centre and 1 point on a share nine times in ten, but another choice of orbitals often changes a share by 10 to 60% of itself, and typically moves a centre by 0.1 eV, or by 0.3 for an early metal's d and 0.7 for a metal's p."}, "notes": ["Our DFT code projects the states on free atoms' orbitals, made orthogonal by Löwdin's method, and our own script averages over energy, so counts and shares are approximate.", "A shell's centre is the mean energy of the middle 80% of its filled states, over all its element's atoms, and its marks are the means around their 10% and 90% points. Its count includes its share of the bonds, so a formally empty shell has one too.", "Energies are from the valence-band top, and states are counted down to −12 eV, or −17 for Se 4p. A shell may have gaps between its marks, so its centre is a mean and needn't be a level. Weight in a distant band can pull a mark far out, and the centre too.", "The shares of the highest filled and the lowest empty state are means over any states that are degenerate with them. Those within 0.3 eV can differ, since a flatter band nearby can outweigh that state.", "The rest of the states lies in shells that aren't named, such as most elements' outer s, or in no orbital, as between the atoms. Most metals' empty p shells aren't projected on, so their neighbours' counts and shares take in part of that weight.", "These states are calculated without spin–orbit coupling, which would split Au 5d and Se 4p.", "The remaining notes are on the crystal's structure and ground state.", "r²SCAN puts Cu's and Ag's filled d levels too high, so such a compound's gap is typically 0.6 to 1.1 eV too narrow, and can close."], "structure": {"cell": {"a": 4.488, "b": 7.453, "c": 8.124, "beta": 93.62}, "sites": [["Cu", "2e", 0.4605, 0.25, 0.3385], ["Au", "2a", 0, 0, 0], ["Se", "2e", 0.5676, 0.25, 0.632], ["Se", "2e", 0.6541, 0.25, 0.0675], ["Se", "4f", 0.1038, 0.4995, 0.3054]], "relaxed_in": "r²SCAN", "starting_structure": "a measured one from the Crystallography Open Database"}, "values": {"filled_shells": {"Cu 3d": {"electrons_per_atom": 9.7, "centre_eV": -2.26, "lower_mark_eV": -3.6, "upper_mark_eV": -1.0}, "Au 5d": {"electrons_per_atom": 9.3, "centre_eV": -4.85, "lower_mark_eV": -6.5, "upper_mark_eV": -3.1}, "Se 4p": {"electrons_per_atom": 4.3, "centre_eV": -3.68, "lower_mark_eV": -6.7, "upper_mark_eV": -0.9}}, "shares_within_0.3_eV_of_the_valence_band_top_percent": {"Se 4p": 69, "Cu 3d": 24, "Au 5d": 2, "the rest": 5}, "shares_within_0.3_eV_of_the_conduction_band_bottom_percent": {"Se 4p": 64, "Au 5d": 18, "Cu 3d": 8, "the rest": 10}, "shares_of_the_highest_filled_state_percent": {"Se 4p": 71, "Cu 3d": 23, "Au 5d": 2, "the rest": 4}, "shares_of_the_lowest_empty_state_percent": {"Se 4p": 59, "Au 5d": 19, "Cu 3d": 12, "the rest": 11}}, "ground_state": {"method": "r²SCAN", "program": "our DFT code", "energy_above_hull_meV_per_atom": 0, "magnetic_order": "none"}, "run_times": {"this_property": ["Our DFT code, r²SCAN single point with density of states (12 atoms, 112 k-points, 728-point k-mesh for the density of states): 35 s on 16 vCPUs (AMD EPYC)."]}}